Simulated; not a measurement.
{"formula": "Sr2Zn2O2SeS", "space_group": "P3m1", "property": "elastic stiffness", "method": {"name": "r²SCAN, from the stresses under strains of about 1% with the atoms relaxed, at 0 K", "program": "dft", "known_error": "In our tests of r²SCAN on semiconductors and insulators without moments, the bulk modulus was typically 6% from the measured one (167 crystals), and the shear modulus 4%, mostly too high (57)."}, "notes": ["The constants are the independent ones, in Voigt's notation, with x along a and y in the plane of a and b.", "The first three moduli are a polycrystal's, as Hill's means of Reuss's and Voigt's bounds, and they give the sound speeds and the Debye temperature. The hydrostatic bulk modulus is a single crystal's, in the limit of zero pressure. The minimum conductivity is Cahill's estimate of what vibrations alone would carry in the same solid fully disordered, at high temperature, and isn't the crystal's.", "An elastically stable crystal can still have unstable vibrations.", "The remaining notes are on the crystal's structure and ground state.", "The gap in r²SCAN is typically 20 to 30% too narrow, by our tests."], "structure": {"cell": {"a": 3.968, "c": 11.684}, "sites": [["Sr", "1a", 0, 0, 0], ["Sr", "1b", "1/3", "2/3", 0.4887], ["Zn", "1c", "2/3", "1/3", 0.2643], ["Zn", "1c", "2/3", "1/3", 0.7754], ["O", "1c", "2/3", "1/3", 0.4257], ["O", "1c", "2/3", "1/3", 0.9369], ["Se", "1a", 0, 0, 0.6931], ["S", "1b", "1/3", "2/3", 0.1945]], "relaxed_in": "r²SCAN", "starting_structure": "a calculated one from the Open Quantum Materials Database"}, "values": {"bulk_modulus_GPa": 66.0, "shear_modulus_GPa": 31.9, "young_modulus_GPa": 82.5, "poisson_ratio": 0.29, "elastically_stable": true, "elastic_constants_GPa": {"C11": 117, "C12": 52.3, "C13": 42.9, "C33": 90.9, "C44": 33.0, "C14": 1.5}, "density_g_per_cm3": 4.68, "hydrostatic_bulk_modulus_GPa": 65.2, "bulk_modulus_bounds_GPa": [65.2, 66.7], "shear_modulus_bounds_GPa": [31.8, 32.1], "universal_anisotropy_index": 0.06, "bulk_over_shear_modulus": 2.07, "young_moduli_along_x_y_z_GPa": [85.7, 85.7, 69.1], "linear_compressibilities_along_x_y_z_per_TPa": [4.11, 4.11, 7.12], "longitudinal_sound_speed_km_per_s": 4.82, "transverse_sound_speed_km_per_s": 2.61, "mean_sound_speed_km_per_s": 2.92, "debye_temperature_K": 320, "minimum_lattice_thermal_conductivity_W_per_m_K": 0.76}, "ground_state": {"method": "r²SCAN", "program": "dft", "energy_above_hull_meV_per_atom": 3, "magnetic_order": "none"}, "run_times": {"this_property": ["r²SCAN relaxation in a fixed cell for the elastic constants, 4 runs (8 atoms, 144 k-points): from 12 s (4 steps) to 20 s (5 steps) on 16 vCPUs (AMD EPYC), summing to 59 s."]}}